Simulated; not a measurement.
{"step": "CH3O* → CH3* + O*", "face": "C54-TiSi₂(131)", "about": "Part of a network of reactions for the thermal atomic layer deposition of TiSi2 on itself. The slab was cut from the crystal at rev-vdW-DF2's lattice (a = 4.805, b = 8.267, c = 8.541 Å), and is 7.5 Å thick, with its lowest 50% of atoms held and Si and Ti outermost. In rev-vdW-DF2 its surface energy is 10% above that of the lowest face that was tried, (111), at chemical potentials midway between those of the film's equilibria with its two neighbouring solids. In rev-vdW-DF2's tests of this slab with Cl, CO and an adatom, a finer k-mesh than the energies' moved an energy of adsorption by up to 0.01 eV (0.8%), a wider cell (where the site was the same) by 0.008 eV (0.5%), and more held layers by 0.01 eV (0.7%), where the percentages are of those energies' mean size. By rev-vdW-DF2's static energies this ending would take up more Si even at the film's Si-poor limit, so a lone fragment here binds to a face that would probably be partly covered. The film is taken to be this form of the crystal, though it may grow in another, or be amorphous.", "method": "Plane-wave PAW DFT in our DFT code. rev-vdW-DF2 made the structures and vibrations, from starts that learned potentials proposed, and r²SCAN+rVV10, optB88-vdW and RPBE are single points on those structures. optB88-vdW is close kin to rev-vdW-DF2, so their agreement shows little, and RPBE has no dispersion, so it binds large fragments too weakly. A star marks what is adsorbed. Each fragment is alone in its cell on a clean face, where a film that grows is crowded and rough. Energies are electronic, with no zero-point energy unless they say so. The slab is Ti24Si48, with its lowest 36 atoms held, in a cell of 1.11 nm² by 25 Å, with a dipole correction. Its k-mesh is 2×2 shifted for structures and 3×3 shifted for energies, which are extrapolated from a Gaussian smearing of 0.2 eV. Each energy had a search for lower electronic states. rev-vdW-DF2's also tested for a magnet, and the other methods have spin only where it found one. Wavenumbers are with the slab held still, so by the reduced mass the stretch of a bond to one of its atoms is too low, by up to about half where that atom is much the lighter. Reactants and products are each at their lowest found, and apart, from runs that aren't among those timed here. Atoms count as bonded within 1.22 times the sum of their covalent radii plus 0.1 Å, and hollows of different stacking aren't told apart.", "search": "The learned potential PET-MAD began 18 scans and 40 guesses with the bonds half made, and refined the lowest, which it also tried at 24 other places. Another learned potential climbed from 32 copies of the lowest tops. DFT tried 3 of the lowest paths, and a lower one may exist. Moves between sites and conformers are taken to be faster than the step. One calculator jumped between all these structures, which is the likely cause of any warning on its trajectory's energy.", "known_errors": ["Against 15 barriers of small molecules on Ru, Rh, Ir and NiAl, derived from measurements (three are those of functionals that match molecular beams, one of them RPBE), the mean absolute error was 0.41 eV (46% of the mean size) in rev-vdW-DF2, 0.50 (55%) in r²SCAN+rVV10, 0.35 (39%) in optB88-vdW and 0.16 (18%) in RPBE. On average rev-vdW-DF2 put the 7 from the gas 0.56 eV (77%) too low, the 5 splittings on the surface 0.29 eV (31%) too low and the 3 recombinations 0.28 eV (22%) too high. In rev-vdW-DF2, 29 differences between them of over 0.2 eV (0.87 on average) were 58% off, and 86% had the right sign. So rev-vdW-DF2 missed our pass mark (0.2 eV and 25%, with differences under 50% off and 85% right in sign). RPBE met it. Trends between faces are barely tested. No measured case had a halogen, a precursor or a large ligand, or was on Mo or a silicide.", "A random 162 steps were searched again on PET-MAD alone, about three times as hard and from another seed. In rev-vdW-DF2 its top was over 0.1 eV lower (about 14% of a typical barrier) in 24, and that much higher in 11. Only 10 of the lower ones were converged saddles that lead to the products, and those were at most 0.5 eV lower.", "As a test of the program alone, VASP made r²SCAN+rVV10 single points on the same structures for 1099 steps of smaller fragments without spin. Its barriers differed from our DFT code's by a mean 0.004 eV (0.6% of their mean size), and by at most 0.03."], "outcome": "The top is a saddle that was converged on DFT's forces, with a negative curvature along its mode. DFT relaxations from its two sides gave the structures before and after it. Those could stop at 0.05 eV/Å, so either may be a shelf and no true minimum.", "top_above_the_reactants_eV": {"rev-vdW-DF2": 1.42, "r²SCAN+rVV10": 1.44, "optB88-vdW": 1.45, "RPBE": 1.79, "range": "0.37 eV, 24% of their mean size (0.03 eV without RPBE)"}, "reaction_energy_eV": {"rev-vdW-DF2": -1.11, "r²SCAN+rVV10": -1.33, "optB88-vdW": -1.13, "RPBE": -0.82, "range": "0.51 eV, 46% of their mean size (0.22 eV without RPBE)", "signs": "agree"}, "rates": {"about": "By transition-state theory, at kT/h over the highest in free energy of the top and the two sides, with no tunnelling, diffusion or count of equivalent paths. Where two fragments meet, a constant is per site, and is to be multiplied by both coverages. The adsorbate's atoms vibrate harmonically on a rigid slab, with imaginary modes and those under 50 cm⁻¹ raised to that, which understates the entropy of what is loosely bound.", "°C": [200, 300, 400], "forward": {"rev-vdW-DF2_zero_point_change_to_the_top_eV": -0.11, "rev-vdW-DF2_prefactor_over_the_top_at_300_°C_per_s": "6.7e+11", "log10_rate_constant_per_s": {"rev-vdW-DF2": [-2.2, 0.3, 2.0], "r²SCAN+rVV10": [-2.4, 0.1, 1.9], "optB88-vdW": [-2.5, 0.1, 1.9], "RPBE": [-6.1, -2.9, -0.7], "range": [3.9, 3.2, 2.7], "range_without_RPBE": [0.3, 0.2, 0.1]}}, "backward": {"rev-vdW-DF2_zero_point_change_to_the_top_eV": -0.04, "rev-vdW-DF2_prefactor_over_the_top_at_300_°C_per_s": "3.0e+13", "log10_rate_constant_per_s": {"rev-vdW-DF2": [-13.2, -8.5, -5.2], "r²SCAN+rVV10": [-15.6, -10.5, -6.9], "optB88-vdW": [-13.6, -8.8, -5.4], "RPBE": [-14.0, -9.1, -5.7], "range": [2.4, 2.0, 1.7], "range_without_RPBE": [2.4, 2.0, 1.7]}}}, "in_rev-vdW-DF2": {"apart": {"CH3O*": "O to 1 Ti", "CH3*": "C to 1 Si", "O*": "O to 1 Si and 2 Ti"}, "along_the_path": {"before": {"eV_against_the_top_on_the_structures_mesh": -0.9, "parting_C1–O5_Å": 1.46, "bonded": "O to 1 Si and 2 Ti"}, "top": {"eV_against_the_top_on_the_structures_mesh": 0.0, "parting_C1–O5_Å": 1.78, "bonded": "C to 1 Ti; H to 1 Ti; O to 1 Si and 2 Ti"}, "after": {"eV_against_the_top_on_the_structures_mesh": -2.09, "parting_C1–O5_Å": 3.05, "bonded": "C to 1 Ti; O to 1 Si and 2 Ti"}}, "at_the_top": {"bonds_to_the_slab_Å": {"C1–Ti(s)": [2.28], "H2–Ti(s)": [2.09], "O5–Si(s)": [1.75], "O5–Ti(s)": [2.12, 2.28]}, "own_bonds_Å": {"C1–H2": 1.13, "C1–H3": 1.1, "C1–H4": 1.09, "C1–O5": 1.78}, "bader_charge_e": -1.09, "bader_charges_e": {"C1": -0.01, "H2": 0.02, "H3": 0.07, "H4": 0.1, "O5": -1.26}, "work_function_eV": {"clean": 4.38, "with_it": 3.93}, "d_band_centre_of_the_bonded_atoms_when_clean_eV": 1.09, "largest_move_of_a_slab_atom_Å": 0.21, "wavenumbers_cm-1": "655i 73 139 198 250 327 451 742 839 1124 1328 1449 2670 3006 3123", "structure_Å": "C1 0.00 0.00 2.10; H2 0.01 1.10 1.86; H3 -0.99 -0.46 2.19; H4 0.65 -0.17 2.96; O5 0.87 -1.03 0.95; Ti(s) -0.50 0.48 -0.07; Ti(s) 0.39 -2.40 -0.59; Si(s) 2.16 -0.50 -0.11"}}, "run_times": ["a search for a fragment's poses with the learned potential PET-MAD (77 atoms): 218 s on 16 vCPUs (Intel Xeon).", "a search for a step's saddles with the learned potential PET-MAD (77 atoms): 485 s on 16 vCPUs (AMD EPYC).", "rev-vdW-DF2 search for a saddle and its ends in our DFT code, with the learned potential PET-MAD choosing the steps, 2 runs (77 atoms): 737 to 1,179 s each on 16 vCPUs (AMD EPYC).", "rev-vdW-DF2 relaxation of a slab in our DFT code (72 atoms): 31 s on 16 vCPUs (AMD EPYC).", "rev-vdW-DF2 single point on a slab in our DFT code, with a search for lower electronic states, 3 runs (72 to 77 atoms): 14 to 1,159 s each on 16 vCPUs (AMD EPYC, Intel Xeon).", "r²SCAN+rVV10 single point on a slab in our DFT code, with a search for lower electronic states, 2 runs (72 to 77 atoms): 104 to 204 s each on 16 vCPUs (AMD EPYC, Intel Xeon).", "optB88-vdW single point on a slab in our DFT code, with a search for lower electronic states, 2 runs (72 to 77 atoms): 31 to 71 s each on 16 vCPUs (AMD EPYC).", "RPBE single point on a slab in our DFT code, with a search for lower electronic states, 2 runs (72 to 77 atoms): 40 to 45 s each on 16 vCPUs (Intel Xeon).", "searches for saddles and their ends with a learned potential, and not DFT (77 atoms): 13 s on one shared H100.", "rev-vdW-DF2 force constants of an adsorbate by finite differences in our DFT code (77 atoms): 544 s on 16 vCPUs (Intel Xeon)."]}